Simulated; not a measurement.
{"formula": "Na2Ti2Sb2O", "space_group": "I4/mmm", "property": "sound speeds, the Debye temperature, and rough estimates of the thermal conductivity", "method": {"name": "Christoffel's equation for sound, starting from the crystal as relaxed in r²SCAN", "program": "VASP 6.6.1", "in_general": "The elastic constants, from strained cells in the ground state's own method, give the speeds and the Debye temperature. Cahill's model gives the conductivity of a glass, and Slack's formula a rough one for the crystal, with no scattering calculated and the anharmonicity guessed from Poisson's ratio. In our test on 51 measured crystals, with r²SCAN's elastic constants, Slack's was typically off by a factor of 2.6, either way. The ground state's own program gives the stresses. Our own scripts fit the elastic constants to them, and apply the published formulas.", "caveats": ["The ground state's runs didn't search the filling of the open d or f shell, so a state of lower energy, perhaps with a gap, may have been missed."]}, "structure": {"cell": {"a": 4.168, "c": 16.461}, "sites": [["Na", "4e", 0, 0, 0.1806], ["Ti", "4c", 0, 0.5, 0], ["Sb", "4e", 0, 0, 0.3785], ["O", "2a", 0, 0, 0]], "relaxed_in": "r²SCAN", "starting_structure": "a measured one from the Crystallography Open Database"}, "values": {"longitudinal_sound_speed_of_a_polycrystal_in_km/s": null, "shear_sound_speed_of_a_polycrystal_in_km/s": null, "Debye_mean_of_the_sound_speeds_in_km/s": null, "highest_sound_speed_in_any_direction_in_km/s": null, "lowest_sound_speed_in_any_direction_in_km/s": null, "acoustic_impedance_of_a_polycrystal_in_MRayl": null, "Debye_temperature_from_the_elastic_constants_in_K": null, "least_lattice_thermal_conductivity_at_300_K_by_Cahill's_model_in_W/(m_K)": null, "lattice_thermal_conductivity_at_300_K_by_Slack's_formula_in_W/(m_K)": null}, "notes_on_the_results": {"notes": ["Sound, from the elastic constants by VASP's r²SCAN: not settled, since a strained cell's calculation failed."]}, "run_times": {"this_calculation": ["The learned potential PET-OMat, finite-difference Hessian to precondition DFT's relaxation, 3 runs (28 atoms): 9 to 12 s each on 4 vCPUs (AMD EPYC), summing to 33 s.", "VASP, r²SCAN relaxation in a fixed cell for the elastic constants (28 atoms, 6×6×6 k-mesh, spin-polarised, 5 steps): 4.4 h on 32 vCPUs (Intel Xeon).", "VASP, r²SCAN relaxation in a fixed cell for the elastic constants, unfinished (28 atoms, 6×6×6 k-mesh, spin-polarised): 5.0 h on 32 vCPUs (AMD EPYC).", "Together these used 299 vCPU-hours."]}}